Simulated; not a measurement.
{"formula": "C13H12Cl2O5", "space_group": "P2_1", "property": "electric field gradients and quadrupole couplings", "method": {"name": "r²SCAN+rVV10", "program": "dft", "known_error": "In our tests on 74 crystals, 83 quadrupole couplings of various elements lay typically 10% from the measured ones, and within 25% four times in five, though small ones can be far off."}, "notes": ["The gradients are for atoms at rest. Vzz is the tensor's principal value of largest size. A coupling is the size of eQVzz/h, for the isotope's tabulated quadrupole moment Q (Stone, IAEA, INDC(NDS)-0833, 2021). A site's number counts its element's sites in the structure's order.", "Our tests had no ²H. Where water or a CH₃, NH₃ or NH₄ group turns, a measured coupling is an average, and can be far smaller.", "The remaining notes are on the crystal's structure and ground state.", "In a crystal of molecules, the gap in r²SCAN+rVV10 was typically 35 to 45% narrower than by G₀W₀ in our tests."], "caution": "Some of these results are doubtful; see the notes after them.", "structure": {"cell": {"a": 9.368, "b": 6.53, "c": 10.441, "beta": 100.68}, "sites": [["C", "2a", 0.0169, 0, 0.3338], ["C", "2a", 0.1069, 0.4897, 0.7843], ["C", "2a", 0.1654, 0.9927, 0.2949], ["C", "2a", 0.2913, 0.986, 0.5338], ["C", "2a", 0.2911, 0.9903, 0.405], ["C", "2a", 0.304, 0.4864, 0.2055], ["C", "2a", 0.3089, 0.494, 0.3383], ["C", "2a", 0.4254, 0.9854, 0.6255], ["C", "2a", 0.4307, 0.9785, 0.7597], ["C", "2a", 0.4547, 0.9705, 0.0309], ["C", "2a", 0.4344, 0.4786, 0.1571], ["C", "2a", 0.4447, 0.4919, 0.4251], ["C", "2a", 0.4493, 0.4941, 0.5623], ["H", "2a", 0.0029, 0.8663, 0.3937], ["H", "2a", 0.0462, 0.2906, 0.3759], ["H", "2a", 0.1719, 0.8567, 0.2347], ["H", "2a", 0.1781, 0.1244, 0.2328], ["H", "2a", 0.2113, 0.507, 0.7549], ["H", "2a", 0.1892, 0.9834, 0.568], ["H", "2a", 0.2126, 0.5136, 0.4813], ["H", "2a", 0.2009, 0.4881, 0.1383], ["H", "2a", 0.3304, 0.9734, 0.7968], ["H", "2a", 0.389, 0.8353, 1], ["H", "2a", 0.3903, 0.1085, 0.0045], ["H", "2a", 0.4944, 0.9663, 0.1356], ["O", "2a", -0.0043, 0.1758, 0.407], ["O", "2a", 0.1839, 0.5052, 0.3846], ["O", "2a", 0.3422, 0.4965, 0.6154], ["O", "2a", 0.4183, 0.9931, 0.3573], ["O", "2a", 0.4175, 0.4727, 0.0267], ["Cl", "2a", 0.0932, 0.6952, 0.8955], ["Cl", "2a", 0.1074, 0.2466, 0.8624]], "relaxed_in": "r²SCAN+rVV10", "starting_structure": "a measured one from the Crystallography Open Database"}, "values": {"sites": {"C1": {"Vzz_1e21_V_per_m2": 3.1, "asymmetry": 0.61}, "C2": {"Vzz_1e21_V_per_m2": -4.97, "asymmetry": 0.67}, "C3": {"Vzz_1e21_V_per_m2": 0.91, "asymmetry": 0.73}, "C4": {"Vzz_1e21_V_per_m2": 1.67, "asymmetry": 0.38}, "C5": {"Vzz_1e21_V_per_m2": -3.87, "asymmetry": 0.47}, "C6": {"Vzz_1e21_V_per_m2": 1.1, "asymmetry": 0.26}, "C7": {"Vzz_1e21_V_per_m2": -3.54, "asymmetry": 0.15}, "C8": {"Vzz_1e21_V_per_m2": 3.37, "asymmetry": 0.18}, "C9": {"Vzz_1e21_V_per_m2": 1.22, "asymmetry": 0.27}, "C10": {"Vzz_1e21_V_per_m2": 5.0, "asymmetry": 0.06}, "C11": {"Vzz_1e21_V_per_m2": -3.7, "asymmetry": 0.23}, "C12": {"Vzz_1e21_V_per_m2": -0.63, "asymmetry": 0.26}, "C13": {"Vzz_1e21_V_per_m2": -3.44, "asymmetry": 0.39}, "H1": {"Vzz_1e21_V_per_m2": 2.51, "asymmetry": 0.05, "isotope": "2H", "quadrupole_coupling_size_MHz": 0.174, "highest_NQR_line_MHz": 0.132}, "H2": {"Vzz_1e21_V_per_m2": 3.72, "asymmetry": 0.17, "isotope": "2H", "quadrupole_coupling_size_MHz": 0.257, "highest_NQR_line_MHz": 0.204}, "H3": {"Vzz_1e21_V_per_m2": 2.66, "asymmetry": 0.04, "isotope": "2H", "quadrupole_coupling_size_MHz": 0.184, "highest_NQR_line_MHz": 0.14}, "H4": {"Vzz_1e21_V_per_m2": 2.63, "asymmetry": 0.04, "isotope": "2H", "quadrupole_coupling_size_MHz": 0.182, "highest_NQR_line_MHz": 0.138}, "H5": {"Vzz_1e21_V_per_m2": 2.58, "asymmetry": 0.03, "isotope": "2H", "quadrupole_coupling_size_MHz": 0.178, "highest_NQR_line_MHz": 0.135}, "H6": {"Vzz_1e21_V_per_m2": 2.9, "asymmetry": 0.1, "isotope": "2H", "quadrupole_coupling_size_MHz": 0.2, "highest_NQR_line_MHz": 0.155}, "H7": {"Vzz_1e21_V_per_m2": 2.79, "asymmetry": 0.19, "isotope": "2H", "quadrupole_coupling_size_MHz": 0.193, "highest_NQR_line_MHz": 0.154}, "H8": {"Vzz_1e21_V_per_m2": 2.87, "asymmetry": 0.08, "isotope": "2H", "quadrupole_coupling_size_MHz": 0.198, "highest_NQR_line_MHz": 0.152}, "H9": {"Vzz_1e21_V_per_m2": 2.9, "asymmetry": 0.11, "isotope": "2H", "quadrupole_coupling_size_MHz": 0.2, "highest_NQR_line_MHz": 0.156}, "H10": {"Vzz_1e21_V_per_m2": 2.66, "asymmetry": 0.09, "isotope": "2H", "quadrupole_coupling_size_MHz": 0.184, "highest_NQR_line_MHz": 0.142}, "H11": {"Vzz_1e21_V_per_m2": 2.66, "asymmetry": 0.09, "isotope": "2H", "quadrupole_coupling_size_MHz": 0.184, "highest_NQR_line_MHz": 0.142}, "H12": {"Vzz_1e21_V_per_m2": 2.72, "asymmetry": 0.1, "isotope": "2H", "quadrupole_coupling_size_MHz": 0.188, "highest_NQR_line_MHz": 0.145}, "O1": {"Vzz_1e21_V_per_m2": -16.7, "asymmetry": 0.97, "isotope": "17O", "quadrupole_coupling_size_MHz": 10.3, "highest_NQR_line_MHz": 2.75}, "O2": {"Vzz_1e21_V_per_m2": 13.9, "asymmetry": 0.63, "isotope": "17O", "quadrupole_coupling_size_MHz": 8.62, "highest_NQR_line_MHz": 2.42}, "O3": {"Vzz_1e21_V_per_m2": -11.9, "asymmetry": 0.57, "isotope": "17O", "quadrupole_coupling_size_MHz": 7.39, "highest_NQR_line_MHz": 2.1}, "O4": {"Vzz_1e21_V_per_m2": 14.9, "asymmetry": 0.12, "isotope": "17O", "quadrupole_coupling_size_MHz": 9.25, "highest_NQR_line_MHz": 2.77}, "O5": {"Vzz_1e21_V_per_m2": 16.9, "asymmetry": 0.56, "isotope": "17O", "quadrupole_coupling_size_MHz": 10.5, "highest_NQR_line_MHz": 2.98}, "Cl1": {"Vzz_1e21_V_per_m2": 35.3, "asymmetry": 0.06, "Vzz_axis": "towards a neighbouring C", "isotope": "35Cl", "quadrupole_coupling_size_MHz": 69.8, "highest_NQR_line_MHz": 34.9}, "Cl2": {"Vzz_1e21_V_per_m2": 36.0, "asymmetry": 0.06, "Vzz_axis": "towards a neighbouring C", "isotope": "35Cl", "quadrupole_coupling_size_MHz": 71.1, "highest_NQR_line_MHz": 35.6}}}, "ground_state": {"method": "r²SCAN+rVV10", "program": "dft", "energy_above_hull_meV_per_atom": 246, "magnetic_order": "none"}, "notes_on_the_results": {"notes": ["By Löwdin's projections, Cl1's p orbital along the axis of Vzz holds 1.29 electrons, and the two across it 1.95 each on average; Cl2's p orbital along the axis of Vzz holds 1.28 electrons, and the two across it 1.95 each on average. These counts move charge from anions to cations, so they compare only between sites with like neighbours, and to about 0.03 electron. In our tests such counts followed large changes of a gradient, but not always those of about 10%.", "Where the asymmetry is near 1, Vzz's sign and axis say little.", "The remaining notes are on the crystal's structure and ground state.", "Its volume ends 6% smaller than in the measured structure from which it began. The calculation leaves out thermal and zero-point expansion."]}, "run_times": {"this_property": ["r²SCAN+rVV10 single point with electric field gradients (64 atoms, 60 k-points): 48 s on 16 vCPUs (Intel Xeon).", "r²SCAN+rVV10 single point (64 atoms, 60 k-points): 68 s on 16 vCPUs (Intel Xeon).", "Together these used 31 vCPU-minutes."]}}